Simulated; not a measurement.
{"formula": "Sr4Ag2Au5", "space_group": "P2/m", "property": "orbital make-up of the electronic states", "method": {"name": "r²SCAN, with Löwdin's projections of the states", "program": "our DFT code", "known_error": "In our tests on 61 crystals, our DFT code and VASP agreed within 0.05 eV on a centre and 1 point on a share nine times in ten, but another choice of orbitals often changes a share by 10 to 60% of itself, and typically moves a centre by 0.1 eV, or by 0.3 for an early metal's d and 0.7 for a metal's p."}, "notes": ["Our DFT code projects the states on free atoms' orbitals, made orthogonal by Löwdin's method, and our own script averages over energy, so counts and shares are approximate.", "A shell's centre is the mean energy of the middle 80% of its filled states, over all its element's atoms, and its marks are the means around their 10% and 90% points. Its count includes its share of the bonds, so a formally empty shell has one too.", "Energies are from the Fermi level, and states are counted down to −12 eV. A shell may have gaps between its marks, so its centre is a mean and needn't be a level. Weight in a distant band can pull a mark far out, and the centre too.", "Densities of states are of both spins, and are converged to about 5%, except beside narrow peaks and in dips. Those at the Fermi level are averaged over about 0.1 eV, so beside a steep edge they take in its tail.", "The empty d shell of Sr is projected on for the shares, and not for the counts.", "The d shell of Sr is wide enough to take in part of the neighbours' states, so its weight at the Fermi level can be too high.", "These states are calculated without spin–orbit coupling, which would split Au 5d."], "caution": "Some of these results are doubtful; see the notes after them.", "values": {"filled_shells": {"Ag 4d": {"electrons_per_atom": 9.9, "centre_eV": -5.05, "lower_mark_eV": -6.0, "upper_mark_eV": -3.8}, "Au 5d": {"electrons_per_atom": 9.9, "centre_eV": -4.5, "lower_mark_eV": -5.5, "upper_mark_eV": -3.5}}, "states_at_the_fermi_level_per_eV_per_atom": 0.32, "mean_states_per_eV_per_atom_in_ranges_from_the_fermi_level": {"−1.5 to 0 eV": 0.25, "−0.3 to 0 eV": 0.3, "0 to 0.3 eV": 0.34, "0 to 1.5 eV": 0.54}, "shares_at_the_fermi_level_percent": {"Sr 4d": 44, "Au 5d": 6, "Ag 4d": 2, "the rest": 49}, "states_at_the_fermi_level_per_eV_per_atom_of_its_element": {"Sr 4d": 0.39, "Ag 4d": 0.03, "Au 5d": 0.04}}, "structure": {"cell": {"a": 7.765, "b": 4.181, "c": 8.997, "beta": 92.21}, "sites": [["Sr", "2m", 0.2297, 0, 0.3641], ["Sr", "2m", 0.2671, 0, 0.8679], ["Ag", "2n", 0.4303, 0.5, 0.6321], ["Au", "1b", 0, 0.5, 0], ["Au", "2n", 0.0806, 0.5, 0.6416], ["Au", "2n", 0.3646, 0.5, 0.115]], "relaxed_in": "r²SCAN", "starting_structure": "a calculated one from the Alexandria database"}, "ground_state": {"method": "r²SCAN", "program": "our DFT code", "energy_above_hull_meV_per_atom": 57, "magnetic_order": "none"}, "notes_on_the_results": {"notes": ["Within 1.5 eV of the Fermi level the density of states, per eV and atom and averaged over about 0.1 eV, is highest (0.71) at +1.45 eV. Within 1.5 eV of the Fermi level it is lowest (0.20) at −0.85 eV.", "The rest of the states lies in shells that aren't named, such as most elements' outer s, or in no orbital, as between the atoms. At the Fermi level it is so large that the named shells are a poor description. Most metals' empty p shells aren't projected on, so their neighbours' counts and shares take in part of that weight."]}, "run_times": {"this_property": ["Our DFT code, r²SCAN single point with density of states, 2 runs (11 atoms, 180 k-points, 1,152-point k-mesh for the density of states): 59 to 60 s each on 16 vCPUs (AMD EPYC).", "Of these, the runs added for the analysis of the shells (methods run: r²SCAN) used 16 vCPU-minutes.", "Of these, the runs added for the analysis of the Fermi level (methods run: r²SCAN) used 16 vCPU-minutes.", "A calculation may also rest on runs that weren't added for it."]}}